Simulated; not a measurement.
{"formula": "Mn2(CO3)3", "space_group": "P1", "property": "electric field gradients and quadrupole couplings", "method": {"name": "r²SCAN+U (U = 1.7 eV on Mn)", "program": "dft", "known_error": "In our tests on 74 crystals, none a known magnet or with a U, 83 quadrupole couplings lay typically 10% from the measured ones, but small ones can be far off, and in four salts with nearly degenerate d orbitals Fe's Mössbauer splittings were mostly 1.6 to 3 times too large."}, "notes": ["The gradients are for atoms at rest. Vzz is the tensor's principal value of largest size. A coupling is the size of eQVzz/h, for the isotope's tabulated quadrupole moment Q (Stone, IAEA, INDC(NDS)-0833, 2021). A site's number counts its element's sites in the structure's order.", "The gradients are those of the magnetic state, whose order, uneven filling of the orbitals or slight distortion can give a site a gradient or an asymmetry that the structure's symmetry forbids. Where it makes a site's atoms differ, the largest is given. An NQR line leaves out the hyperfine field of that order, which would split it.", "The remaining notes are on the crystal's structure and ground state.", "In our tests on oxides, the gap in r²SCAN with a U missed measured ones by 0.5 eV on average, and was about as often too wide as too narrow.", "r²SCAN+U can choose the wrong magnetic order, or give one to a crystal that really has none.", "With a U, an order of the d orbitals can distort a crystal far more than it really does."], "caution": "Some of these results are doubtful; see the notes after them.", "structure": {"cell": {"a": 7.525, "b": 7.559, "c": 7.578, "alpha": 107.67, "beta": 105.69, "gamma": 106.74}, "sites": [["Mn", "1a", 0, 0, 0], ["Mn", "1a", 0.0671, 0.3939, 0.5435], ["Mn", "1a", 0.3858, 0.5154, 0.0641], ["Mn", "1a", 0.5212, 0.0539, 0.381], ["C", "1a", 0.1697, 0.7571, 0.9546], ["C", "1a", 0.3174, 0.6796, 0.4288], ["C", "1a", 0.4305, 0.3197, 0.6812], ["C", "1a", 0.6784, 0.4182, 0.3228], ["C", "1a", 0.7701, 0.9373, 0.1558], ["C", "1a", 0.9338, 0.1368, 0.7487], ["O", "1a", 0.0515, 0.7904, 0.8247], ["O", "1a", 0.1127, 0.2084, 0.8951], ["O", "1a", 0.2096, 0.5993, 0.893], ["O", "1a", 0.2367, 0.8795, 0.1389], ["O", "1a", 0.2548, 0.2682, 0.5489], ["O", "1a", 0.257, 0.6319, 0.5565], ["O", "1a", 0.2643, 0.5392, 0.2539], ["O", "1a", 0.4268, 0.8648, 0.4865], ["O", "1a", 0.4892, 0.4264, 0.8682], ["O", "1a", 0.5427, 0.237, 0.2569], ["O", "1a", 0.5576, 0.2624, 0.6257], ["O", "1a", 0.6223, 0.8861, 0.206], ["O", "1a", 0.6282, 0.543, 0.2613], ["O", "1a", 0.7949, 0.0005, 0.7518], ["O", "1a", 0.8081, 0.8028, 0.0397], ["O", "1a", 0.8581, 0.48, 0.4446], ["O", "1a", 0.8927, 0.1227, 0.2063], ["O", "1a", 0.8987, 0.1986, 0.6071]], "relaxed_in": "r²SCAN+U (U = 1.7 eV on Mn)", "starting_structure": "a calculated one from the Alexandria database"}, "values": {"sites": {"Mn1": {"Vzz_1e21_V_per_m2": -4.56, "asymmetry": 0.86, "Vzz_axis": "towards a neighbouring O", "isotope": "55Mn", "quadrupole_coupling_size_MHz": 36.4, "highest_NQR_line_MHz": 9.85}, "Mn2": {"Vzz_1e21_V_per_m2": 2.55, "asymmetry": 0.1, "Vzz_axis": "at 88° to its shortest bond (to O)", "isotope": "55Mn", "quadrupole_coupling_size_MHz": 20.3, "highest_NQR_line_MHz": 6.08}, "Mn3": {"Vzz_1e21_V_per_m2": 2.6, "asymmetry": 0.24, "Vzz_axis": "at 76° to its shortest bond (to O)", "isotope": "55Mn", "quadrupole_coupling_size_MHz": 20.7, "highest_NQR_line_MHz": 6.15}, "Mn4": {"Vzz_1e21_V_per_m2": -1.57, "asymmetry": 0.42, "Vzz_axis": "at 85° to its shortest bond (to O)", "isotope": "55Mn", "quadrupole_coupling_size_MHz": 12.5, "highest_NQR_line_MHz": 3.63}, "C1": {"Vzz_1e21_V_per_m2": 2.61, "asymmetry": 0.33}, "C2": {"Vzz_1e21_V_per_m2": 2.46, "asymmetry": 0.24}, "C3": {"Vzz_1e21_V_per_m2": 2.53, "asymmetry": 0.21}, "C4": {"Vzz_1e21_V_per_m2": 2.52, "asymmetry": 0.24}, "C5": {"Vzz_1e21_V_per_m2": 2.63, "asymmetry": 0.18}, "C6": {"Vzz_1e21_V_per_m2": 2.47, "asymmetry": 0.7}, "O1": {"Vzz_1e21_V_per_m2": 10.2, "asymmetry": 0.34, "isotope": "17O", "quadrupole_coupling_size_MHz": 6.32, "highest_NQR_line_MHz": 1.86}, "O2": {"Vzz_1e21_V_per_m2": 11.8, "asymmetry": 0.29, "isotope": "17O", "quadrupole_coupling_size_MHz": 7.3, "highest_NQR_line_MHz": 2.15}, "O3": {"Vzz_1e21_V_per_m2": 12.4, "asymmetry": 0.05, "isotope": "17O", "quadrupole_coupling_size_MHz": 7.69, "highest_NQR_line_MHz": 2.3}, "O4": {"Vzz_1e21_V_per_m2": 12.2, "asymmetry": 0.64, "isotope": "17O", "quadrupole_coupling_size_MHz": 7.57, "highest_NQR_line_MHz": 2.13}, "O5": {"Vzz_1e21_V_per_m2": 12.5, "asymmetry": 0.44, "isotope": "17O", "quadrupole_coupling_size_MHz": 7.73, "highest_NQR_line_MHz": 2.24}, "O6": {"Vzz_1e21_V_per_m2": 12.4, "asymmetry": 0.33, "isotope": "17O", "quadrupole_coupling_size_MHz": 7.66, "highest_NQR_line_MHz": 2.25}, "O7": {"Vzz_1e21_V_per_m2": 12.5, "asymmetry": 0.41, "isotope": "17O", "quadrupole_coupling_size_MHz": 7.75, "highest_NQR_line_MHz": 2.25}, "O8": {"Vzz_1e21_V_per_m2": 13.2, "asymmetry": 0.49, "isotope": "17O", "quadrupole_coupling_size_MHz": 8.14, "highest_NQR_line_MHz": 2.34}, "O9": {"Vzz_1e21_V_per_m2": 13.3, "asymmetry": 0.52, "isotope": "17O", "quadrupole_coupling_size_MHz": 8.21, "highest_NQR_line_MHz": 2.35}, "O10": {"Vzz_1e21_V_per_m2": 12.3, "asymmetry": 0.42, "isotope": "17O", "quadrupole_coupling_size_MHz": 7.58, "highest_NQR_line_MHz": 2.2}, "O11": {"Vzz_1e21_V_per_m2": 12.3, "asymmetry": 0.42, "isotope": "17O", "quadrupole_coupling_size_MHz": 7.63, "highest_NQR_line_MHz": 2.22}, "O12": {"Vzz_1e21_V_per_m2": 12.0, "asymmetry": 0.3, "isotope": "17O", "quadrupole_coupling_size_MHz": 7.44, "highest_NQR_line_MHz": 2.19}, "O13": {"Vzz_1e21_V_per_m2": 12.3, "asymmetry": 0.26, "isotope": "17O", "quadrupole_coupling_size_MHz": 7.61, "highest_NQR_line_MHz": 2.25}, "O14": {"Vzz_1e21_V_per_m2": 9.6, "asymmetry": 0.89, "isotope": "17O", "quadrupole_coupling_size_MHz": 5.94, "highest_NQR_line_MHz": 1.6}, "O15": {"Vzz_1e21_V_per_m2": 8.89, "asymmetry": 0.46, "isotope": "17O", "quadrupole_coupling_size_MHz": 5.5, "highest_NQR_line_MHz": 1.59}, "O16": {"Vzz_1e21_V_per_m2": 13.4, "asymmetry": 0.63, "isotope": "17O", "quadrupole_coupling_size_MHz": 8.32, "highest_NQR_line_MHz": 2.34}, "O17": {"Vzz_1e21_V_per_m2": 10.5, "asymmetry": 0.52, "isotope": "17O", "quadrupole_coupling_size_MHz": 6.52, "highest_NQR_line_MHz": 1.87}, "O18": {"Vzz_1e21_V_per_m2": 12.8, "asymmetry": 0.04, "isotope": "17O", "quadrupole_coupling_size_MHz": 7.94, "highest_NQR_line_MHz": 2.38}}}, "ground_state": {"method": "r²SCAN+U", "program": "dft", "energy_above_hull_meV_per_atom": 70, "magnetic_order": "antiferromagnetic"}, "notes_on_the_results": {"notes": ["By Löwdin's projections, Mn1's d orbitals hold 5.01 electrons, and dxy + dx²−y² − (dxz + dyz)/2 − dz² is −0.31, with z along the axis of Vzz; Mn2's d orbitals hold 4.96 electrons, and dxy + dx²−y² − (dxz + dyz)/2 − dz² is −0.31, with z along the axis of Vzz; Mn3's d orbitals hold 4.96 electrons, and dxy + dx²−y² − (dxz + dyz)/2 − dz² is −0.30, with z along the axis of Vzz. These counts move charge from anions to cations, so they compare only between sites with like neighbours, and to about 0.03 electron. A positive imbalance makes Vzz more positive, but uneven p orbitals, which aren't counted, often outweigh it.", "Where the asymmetry is near 1, Vzz's sign and axis say little.", "The remaining notes are on the crystal's structure and ground state.", "The crystal's relaxation began in space group R3 with 28 atoms in the primitive cell, and didn't keep that symmetry.", "The electrons with a U may settle in several states, and this is the lowest that a search found in this cell."]}, "run_times": {"this_property": ["r²SCAN+U single point with electric field gradients (56 atoms, 96 k-points, spin-polarised): 2.3 min on 16 vCPUs (AMD EPYC).", "r²SCAN+U single point (56 atoms, 96 k-points, spin-polarised): 7.0 min on 16 vCPUs (Intel Xeon).", "Together these used 2.5 vCPU-hours."]}}